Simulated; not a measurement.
{"reaction": "[Hf(OH)₄(H₂O)₂] + HNO₂ ⇌ [Hf(NO₂)(OH)₃(H₂O)₃]", "what": "Exchange of hydroxide, oxide or water for HNO₂, to give Hf(IV) with 1 × nitrite, at a net charge of 0", "ligand": {"name": "nitrite", "as_a_neutral_molecule": "HNO₂", "SMILES_without_its_movable_protons,_and_with_its_donors_numbered": "[O-:1][N:3]=[O:2]"}, "about": "An equilibrium in water at 25 °C and infinite dilution, of the sort that decides what wet etches, cleans and polishes dissolve and keep in solution. A complex here has one central atom, and is given in its lowest form found, with whatever number of bound waters that has. Ions and ligands are crossed to fill series, so many of these species would really precipitate, polymerise or react further, or form too slowly to be seen, and none of that is considered.", "series": ["Exchange of hydroxide, oxide or water for HNO₂, to give M(IV) with 1 × nitrite, at a net charge of 0", "Exchange of hydroxide, oxide or water for L, with a charge of 0, to give Hf(IV) with 1 × L, at a net charge of 0", "Exchange of hydroxide, oxide or water for HNO₂, to give Hf(IV) with n × nitrite, at a net charge of 0", "Exchange of hydroxide, oxide or water for HNO₂, to give Hf(IV) with 1 × nitrite, at a net charge of q"], "method": {"solvent": "There are two models of the water, both inside a continuum. The fuller one gives each solute 12 explicit outer waters, beyond any that are bound to its centre. The other has no outer waters. The continuum has no hydrogen bonds, and hydrates small or highly charged ions too weakly, so without outer waters a reaction that neutralises charge is often too favourable by many powers of ten.", "structures": "The learned potential OrbMol-v2, with a cheap continuum and corrections from DFT, searched the number of bound waters, the donors, the protons' places, the shape and the conformation. The lowest forms were then relaxed in B3LYP-D4 by PySCF, in C-PCM water with SMD's radii, with def2-SVP on H to F, def2-TZVP on heavier atoms (less the main groups' f functions), and diffuse functions on N, chalcogens and halogens. They were ranked by their free energy in ωB97M-V, the main method, less 8 kJ/mol for each bound water, which is our estimate of its gain from outer waters. The lowest was given outer waters, as were any close second and any likely form with one or two more bound waters, which may last only among outer ones. The lowest of those was then taken, by that method and the potential's vibrations, or by DFT's own where those were in doubt. It's used in every method. The model with no outer waters uses the form from which that cluster was begun, which needn't be its own lowest. Except under its clusters, a species is described below as it is with no outer waters.", "outer_waters": "The learned potential searched about 250 arrangements of the outer waters on that form, and B3LYP-D4 relaxed the whole of the likeliest cluster in which the solute keeps its protons and ligands. Its vibrations are from one-sided differences of DFT's forces, less the potential's estimate of their anharmonic error. A solute X has the chemical potential of X(H₂O)₁₂, less that of (H₂O)₁₂ at a twelfth of the liquid's concentration. One minimum so stands for the liquid's many arrangements. Bound waters may come off as it relaxes, which leaves more than 12 outer ones, and those further ones are subtracted at water's own chemical potential. The solute's conformation isn't searched again among the waters, so it may keep an inner hydrogen bond that they would really open. A free ligand, or an ion with only water's ligands, usually has the mean of two or three independent searches. Any CCSD(T) value with outer waters is ωB97M-V's, plus what CCSD(T) changes in the reaction without them, in which each proton is for this counted as H₃O⁺ less H₂O. There is none if a species has another form among the waters.", "free_energies": "All methods share the terms for nuclear motion: a rigid rotor with B3LYP-D4's unscaled harmonic vibrations, from differences of its forces, with Grimme's free-rotor entropy for modes under about 100 cm⁻¹. Small imaginary wavenumbers, which waters' nearly free turns often give, count as real. The terms include the spin's multiplicity and the symmetry number, which for a complex and its clusters is that of its donors on the nearest ideal polyhedron, halved if it's chiral and its ligand isn't. A linear complex has the whole molecule's, if that is larger. Other forms, conformers and orbital degeneracy aren't counted. Solutes are at 1 mol/L, and water is the pure liquid.", "stand_ins": "So it searched again, with a closed-shell element standing in for the centre, for the outer waters of [Hf(OH)₄(H₂O)₂], and for the outer waters of [Hf(NO₂)(OH)₃(H₂O)₂]. DFT relaxed both results with the real element, and the second was taken if it was clearly lower or a new form.", "energies": "Final energies are single points by PySCF, in the def2-TZVPD basis with density fitting, in SMD's continuum of water at 25 °C, with SMD18's radii for Br and I and at least 2 Å for each metal. Elements past Kr have def2's scalar-relativistic core potentials, and there is no other relativity, no spin–orbit coupling and no counterpoise correction. The second continuum is C-PCM, with 1.2 times the van der Waals radii (1.32 Å for H, and at least 2.4 Å for metals) and no surface tensions. The values in a vacuum are on the same structures. There most ions with two or more negative charges don't bind their last electrons, which only the basis holds in. CCSD(T) is a composite estimate of its basis limit in a vacuum, with ωB97M-V's solvation energy added: Hartree–Fock in quadruple zeta, MP2's correlation extrapolated from triple and quadruple zeta (both by PySCF), and Psi4's DLPNO-CCSD(T) less its local MP2 in triple zeta, with its normal cut-offs, but for a tight one on pairs and looser ones on triples. The bases are jun-cc-pV(n+d)Z for H, B to F and Al to Cl, cc-pwCVnZ for the d block, and aug-cc-pwCVnZ less its highest diffuse shell for the heavier p block, with core potentials from Cu on. The d block's outer cores and the heavier p block's d shells are correlated, and other cores are frozen. On 14 small reactions of ours, the local approximation was 0.014 eV (0.6% of their mean size) from canonical CCSD(T) on average, and at most 0.04 eV (3%), and bound every complex a little too weakly.", "water": "With outer waters, a water molecule's chemical potential is the step from (H₂O)₁₂ to (H₂O)₁₃, by the means of about 16 searches of each. Without them, it's that of one molecule in the continuum, at 55.34 mol/L.", "properties": "Charges, spins and Wiberg's bond orders are of ωB97M-V's orbitals in SMD, in intrinsic atomic orbitals that are built on the free atoms' Hartree–Fock orbitals. The frontier levels are that calculation's too, where the lowest empty one is often a diffuse state, and the dipole is about the centre of mass.", "tests": "Of 464 species that were searched again with twice the starts, 13 came out over 14 kJ/mol lower with outer waters, which is 2.5 powers of ten in a constant, and 13 as much higher. The largest fall was 25 kJ/mol. Of 925 searches of outer waters on ions that had several, 1 ended over 25 kJ/mol above their middle one, or the lower of two. Such a stray is left out, but wouldn't be noticed in a complex with a ligand, which nearly always has only one. In 189 reactions with no outer waters, ωB97M-V/def2-QZVPPD was 2.9 kJ/mol from the main method on average (4.2% of their free energies' mean size). In 189 reactions with no outer waters, ωB97M-V by Psi4 was 0.9 kJ/mol from the main method on average (1.3% of their free energies' mean size).", "runs": "The runs below include those on rival forms, whose warnings needn't apply to the forms that are used."}, "results": [{"model": "with 12 outer waters", "equation": "[Hf(OH)₄(H₂O)₂] + HNO₂ ⇌ [Hf(NO₂)(OH)₃(H₂O)₃]", "known_error": "We found too few measured constants of this sort to check it. As a rough guide, this is the check of our binding constants. Against 553 binding constants that were measured, or follow from measured constants, ωB97M-V's values with 12 outer waters were 2.5 powers of ten off on average (50% of their mean size), with a mean error of +1.8.", "scatter": "Independent searches of one solute's outer waters scatter by about 6 kJ/mol, which here is a standard deviation of about 1.3 in the value.", "log₁₀ K of exchange": {"ωB97M-V": 2.2, "PBE0-D3(BJ)": 0.1, "r²SCAN-D4": 1.9}, "agreement": "The 3 methods agree in sign, and span 2.1, or 95% of ωB97M-V's value. They share the structures and the model of the water, whose errors aren't in that spread."}, {"model": "with no outer waters", "equation": "[Hf(OH)₄(H₂O)₂] + HNO₂ ⇌ [Hf(NO₂)(OH)₃(H₂O)₂] + H₂O", "known_error": "We found too few measured constants of this sort to check it. As a rough guide, this is the check of our binding constants. Against 553 binding constants that were measured, or follow from measured constants, ωB97M-V's values with no outer waters were 9.3 powers of ten off on average (185% of their mean size), with a mean error of +9.3.", "log₁₀ K of exchange": {"ωB97M-V": 5.0, "PBE0-D3(BJ)": 5.8, "r²SCAN-D4": 5.3, "LC-ωPBE-D3(BJ)": 5.4, "CCSD(T)": 4.1}, "agreement": "The 5 methods agree in sign, and span 1.7, or 34% of ωB97M-V's value. They share the structures and the model of the water, whose errors aren't in that spread.", "in_another_continuum": {"ωB97M-V in C-PCM": 3.5}}], "free_energy's_parts_kJ_per_mol": {"ωB97M-V energy in a vacuum": -81.7, "ωB97M-V SMD solvation": 41.7, "B3LYP-D4 nuclear motion, with spin and symmetry": 11.6, "total with no outer waters": -28.3, "ωB97M-V change to the model with outer waters": 15.8, "total with 12 outer waters": -12.6}, "species": [{"species": "[Hf(OH)₄(H₂O)₂]", "spin": "singlet", "coordination_number": 6, "shape": "distorted octahedral", "opposite_each_other": ["H₂O and OH", "H₂O and OH", "OH and OH"], "bonds_to_the_centre": [{"donor": "OH", "B3LYP-D4_lengths_Å": [2.021, 2.024, 2.038, 2.04], "ωB97M-V_bond_orders": [0.82, 0.81, 0.76, 0.76]}, {"donor": "H₂O", "B3LYP-D4_lengths_Å": [2.356, 2.368], "ωB97M-V_bond_orders": [0.29, 0.28]}], "ωB97M-V_charges_e": {"Hf": 1.69, "H₂O, on average": 0.17, "OH, on average": -0.51}, "most_positive_proton": {"on": "O", "ωB97M-V_charge_e": 0.435, "B3LYP-D4_bond_length_Å": 0.971}, "ωB97M-V_levels_eV": {"highest filled": -10.552, "lowest empty": 0.599}, "ωB97M-V_dipole_D": 15.72, "ωB97M-V_SMD_solvation_energy_kJ_per_mol": -217.2, "CCSD_T1_diagnostic": 0.015, "B3LYP-D4_zero_point_energy_kJ_per_mol": 253.5, "symmetry_number": 2, "searched": {"relaxations by the learned potential": 264, "constitutions ranked by DFT": 9, "forms that DFT began to relax": 6}, "other_forms": [{"form": "[Hf(OH)₄(H₂O)]", "spin": "singlet", "shape": "trigonal bipyramidal", "donors": {"OH": 4, "H₂O": 1}, "free_energy_above_it_with_no_outer_waters_kJ_per_mol": {"ωB97M-V": 10.7, "PBE0-D3(BJ)": 4.7, "r²SCAN-D4": 11.2, "LC-ωPBE-D3(BJ)": 7.1}}], "its_clusters_with_outer_waters": [{"hydrogen_bonds_given_to_the_outer_waters": 7, "hydrogen_bonds_taken_from_them": 5, "ωB97M-V_charge_on_them_e": 0.03, "B3LYP-D4_bonds_to_the_centre_Å": {"OH": [1.998, 2.036, 2.067, 2.097], "H₂O": [2.283, 2.369]}, "ωB97M-V_chemical_potential_less_that_with_no_outer_waters_kJ_per_mol": -18.2}, {"hydrogen_bonds_given_to_the_outer_waters": 8, "hydrogen_bonds_taken_from_them": 5, "ωB97M-V_charge_on_them_e": 0.0, "B3LYP-D4_bonds_to_the_centre_Å": {"OH": [2.013, 2.021, 2.071, 2.114], "H₂O": [2.293, 2.334]}, "ωB97M-V_chemical_potential_less_that_with_no_outer_waters_kJ_per_mol": -17.4}, {"hydrogen_bonds_given_to_the_outer_waters": 6, "hydrogen_bonds_taken_from_them": 4, "ωB97M-V_charge_on_them_e": 0.13, "B3LYP-D4_bonds_to_the_centre_Å": {"OH": [2.0, 2.057, 2.061, 2.087], "H₂O": [2.28, 2.326]}, "ωB97M-V_chemical_potential_less_that_with_no_outer_waters_kJ_per_mol": -18.5}]}, {"species": "HNO₂", "spin": "singlet", "the_ligands'_movable_protons_are_on": {"O": 1}, "most_positive_proton": {"on": "O", "ωB97M-V_charge_e": 0.441, "B3LYP-D4_bond_length_Å": 0.979}, "ωB97M-V_most_negative_donor's_charge_e": -0.44, "ωB97M-V_levels_eV": {"highest filled": -10.624, "lowest empty": 0.351}, "ωB97M-V_dipole_D": 3.28, "ωB97M-V_SMD_solvation_energy_kJ_per_mol": -12.7, "CCSD_T1_diagnostic": 0.0198, "B3LYP-D4_zero_point_energy_kJ_per_mol": 52.6, "symmetry_number": 1, "searched": {"relaxations by the learned potential": 132, "constitutions ranked by DFT": 2, "forms that DFT began to relax": 3}, "its_clusters_with_outer_waters": [{"hydrogen_bonds_given_to_the_outer_waters": 1, "hydrogen_bonds_taken_from_them": 2, "ωB97M-V_charge_on_them_e": 0.11, "ωB97M-V_chemical_potential_less_that_with_no_outer_waters_kJ_per_mol": 16.2}, {"hydrogen_bonds_given_to_the_outer_waters": 1, "hydrogen_bonds_taken_from_them": 1, "ωB97M-V_charge_on_them_e": 0.12, "ωB97M-V_chemical_potential_less_that_with_no_outer_waters_kJ_per_mol": 8.2}, {"hydrogen_bonds_given_to_the_outer_waters": 1, "hydrogen_bonds_taken_from_them": 1, "ωB97M-V_charge_on_them_e": 0.12, "ωB97M-V_chemical_potential_less_that_with_no_outer_waters_kJ_per_mol": 6.4}]}, {"species": "[Hf(NO₂)(OH)₃(H₂O)₂]", "spin": "singlet", "coordination_number": 6, "shape": "distorted octahedral", "opposite_each_other": ["H₂O and OH", "H₂O and OH", "O of NO₂ and OH"], "bonds_to_the_centre": [{"donor": "O of NO₂", "B3LYP-D4_lengths_Å": [2.28], "ωB97M-V_bond_orders": [0.38]}, {"donor": "OH", "B3LYP-D4_lengths_Å": [1.993, 1.994, 1.999], "ωB97M-V_bond_orders": [0.88, 0.86, 0.86]}, {"donor": "H₂O", "B3LYP-D4_lengths_Å": [2.279, 2.329], "ωB97M-V_bond_orders": [0.34, 0.3]}], "ωB97M-V_charges_e": {"Hf": 1.71, "NO₂": -0.64, "H₂O, on average": 0.15, "OH, on average": -0.46}, "most_positive_proton": {"on": "O", "ωB97M-V_charge_e": 0.441, "B3LYP-D4_bond_length_Å": 0.971}, "ωB97M-V_levels_eV": {"highest filled": -9.808, "lowest empty": 0.693}, "ωB97M-V_dipole_D": 8.85, "ωB97M-V_SMD_solvation_energy_kJ_per_mol": -157.3, "CCSD_T1_diagnostic": 0.0175, "B3LYP-D4_zero_point_energy_kJ_per_mol": 246.8, "symmetry_number": 1, "searched": {"relaxations by the learned potential": 176, "constitutions ranked by DFT": 30, "forms that DFT began to relax": 9}, "other_forms": [{"form": "[Hf(NO₂)(OH)₃(H₂O)]", "spin": "singlet", "shape": "octahedral", "donors": {"O of NO₂": 2, "OH": 3, "H₂O": 1}, "free_energy_above_it_with_no_outer_waters_kJ_per_mol": {"ωB97M-V": 4.3, "PBE0-D3(BJ)": 5.9, "r²SCAN-D4": 8.3, "LC-ωPBE-D3(BJ)": 2.5}}, {"form": "[Hf(NO₂)(OH)₃(H₂O)₃]", "spin": "singlet", "shape": "pentagonal bipyramidal", "donors": {"N of NO₂": 1, "OH": 3, "H₂O": 3}, "free_energy_above_it_with_no_outer_waters_kJ_per_mol": {"ωB97M-V": 36.7, "PBE0-D3(BJ)": 37.3, "r²SCAN-D4": 29.8, "LC-ωPBE-D3(BJ)": 38.6}}], "B3LYP-D4_harmonic_wavenumbers_cm⁻¹": "4 59 68 80 98 119 132 139 152 165 167 169 200 202 210 220 250 279 306 326 351 360 371 384 530 554 557 563 608 784 862 1215 1446 1569 1570 3306 3745 3788 3820 3842 3843 3844", "B3LYP-D4_atoms_Å": "Hf 0.000 0.000 0.000; O 1.543 -0.870 -1.435; N 2.679 -1.446 -1.448; O 3.137 -1.770 -0.349; O 1.802 1.407 0.446; O -0.991 0.787 1.541; O -0.459 1.317 -1.431; O 1.225 -1.253 1.457; O -1.228 -1.520 -0.392; H 1.474 -0.853 2.307; H -1.529 -1.856 -1.247; H -0.071 1.389 -2.314; H -0.728 1.518 2.116; H 2.029 2.050 -0.246; H 2.642 1.007 0.728; H 2.062 -1.528 0.997", "forms_compared_with_outer_waters": {"about": "Each is from its own search, and as DFT left it. Their free energies are by ωB97M-V and the learned potential's vibrations, and are unsure by about 10 kJ/mol. ", "forms": [{"form": "[Hf(NO₂)(OH)₃(H₂O)₃]", "spin": "singlet", "shape": "capped octahedral", "donors": {"O of NO₂": 1, "H₂O": 3, "OH": 3}, "free_energy_kJ_per_mol": 0}, {"form": "[Hf(NO₂)(OH)₃(H₂O)₂]", "spin": "singlet", "shape": "octahedral", "donors": {"O of NO₂": 1, "H₂O": 2, "OH": 3}, "free_energy_kJ_per_mol": 0}]}, "its_clusters_with_outer_waters": [{"its_form_in_this_cluster": {"form": "[Hf(NO₂)(OH)₃(H₂O)₃]", "spin": "singlet", "shape": "capped octahedral", "donors": {"O of NO₂": 1, "H₂O": 3, "OH": 3}}, "hydrogen_bonds_given_to_the_outer_waters": 7, "hydrogen_bonds_taken_from_them": 7, "ωB97M-V_charge_on_them_e": -0.07, "B3LYP-D4_bonds_to_the_centre_Å": {"O of NO₂": [2.366], "OH": [2.042, 2.065, 2.073], "H₂O": [2.269, 2.305, 2.306]}, "ωB97M-V_chemical_potential_less_that_with_no_outer_waters_kJ_per_mol": -1.0}], "the_first_cluster's_B3LYP-D4_atoms_Å": "Hf 0.000 0.000 0.000; O 1.273 -0.833 1.812; N 1.137 -1.182 3.029; O 0.010 -1.065 3.513; O -1.535 0.103 1.669; O 0.636 1.746 0.900; O 1.528 -0.929 -1.049; O -0.568 -2.220 0.253; O -1.699 0.013 -1.133; O 0.508 1.466 -1.706; H -2.401 -0.328 1.440; H -1.161 -0.343 2.469; H 0.650 1.760 1.867; H 1.720 -1.856 -0.819; H -1.073 -2.523 -0.547; H 0.227 -2.800 0.304; H -2.011 0.891 -1.449; H 0.632 0.994 -2.558; H 1.340 1.963 -1.536; O 1.057 -0.520 -3.624; H 1.875 -0.403 -4.130; H 1.340 -0.786 -2.703; O -0.795 3.909 -0.091; H -0.319 3.143 0.312; H -0.106 4.337 -0.646; O -3.773 -0.803 0.492; H -3.166 -0.528 -0.237; H -3.881 -1.770 0.355; O 3.818 -1.804 1.182; H 2.986 -1.361 1.460; H 4.128 -1.237 0.448; O -3.928 -3.513 -0.269; H -3.478 -4.122 0.335; H -3.260 -3.305 -0.962; O 2.731 2.697 -0.538; H 3.304 1.912 -0.696; H 2.094 2.405 0.162; O 1.875 -3.542 0.184; H 2.693 -3.111 0.526; H 2.164 -4.285 -0.366; O -2.038 -2.522 -2.014; H -1.490 -2.697 -2.817; H -2.025 -1.540 -1.897; O 3.957 0.207 -0.927; H 3.054 -0.200 -1.051; H 4.421 0.070 -1.767; O -2.590 2.599 -1.721; H -1.944 3.111 -1.170; H -2.418 2.880 -2.632; O 1.401 4.920 -1.577; H 1.268 4.832 -2.533; H 1.979 4.163 -1.332; O -0.437 -2.757 -4.242; H 0.143 -1.971 -4.091; H 0.164 -3.517 -4.229"}], "run_times": ["a search by a learned potential (OrbMol-v2, with a cheap continuum), with single points by B3LYP-D4 in C-PCM water in PySCF, 3 runs (3 to 18 atoms): 18 to 164 s each on 8 vCPUs (AMD EPYC).", "relaxation of the likeliest forms by B3LYP-D4 in C-PCM water, in PySCF, 2 runs (18 to 22 atoms): 314 to 623 s each on 8 vCPUs (AMD EPYC, Intel Xeon).", "a search by a learned potential (OrbMol-v2, with a cheap continuum), with single points and forces by B3LYP-D4 in C-PCM water in PySCF, 2 runs (21 to 22 atoms): 214 to 477 s each on 8 vCPUs (AMD EPYC).", "relaxation of the likeliest forms by B3LYP-D4 in C-PCM water, in PySCF, 2 runs (3 to 4 atoms): 17 to 90 s each on 4 vCPUs (AMD EPYC, Intel Xeon).", "vibrations by B3LYP-D4 in C-PCM water, in PySCF, 3 runs (3 to 12 atoms): 5 to 464 s each on 4 vCPUs (AMD EPYC).", "def2-TZVPD single points in PySCF, in four functionals in SMD water, and in ωB97M-V also in C-PCM and a vacuum, 12 runs (3 to 22 atoms): 11 to 854 s each on 4 vCPUs (AMD EPYC, Intel Xeon).", "vibrations by B3LYP-D4 in C-PCM water, in PySCF, 4 runs (13 to 19 atoms): 166 to 396 s each on 16 vCPUs (AMD EPYC, Intel Xeon).", "a search for forms with more bound waters by a learned potential (OrbMol-v2, with a cheap continuum), with single points by B3LYP-D4 in C-PCM water in PySCF, 2 runs (21 to 22 atoms): 96 to 105 s each on 8 vCPUs (AMD EPYC, Intel Xeon).", "a search of outer waters by a learned potential (OrbMol-v2, with a cheap continuum), 8 runs (40 to 55 atoms): 380 to 1,101 s each on 32 vCPUs (AMD EPYC, Intel Xeon).", "relaxation with outer waters by B3LYP-D4 in C-PCM water, in PySCF, 13 runs (40 to 55 atoms): 351 to 1,390 s each on 16 vCPUs (AMD EPYC, Intel Xeon).", "a search of outer waters by a learned potential (OrbMol-v2, with a cheap continuum), with a closed-shell stand-in for the centre, 5 runs (51 to 55 atoms): 645 to 1,874 s each on 32 vCPUs (AMD EPYC, Intel Xeon).", "vibrations with outer waters by B3LYP-D4 in C-PCM water, in PySCF, 11 runs (40 to 55 atoms): 745 to 3,224 s each on 32 vCPUs (AMD EPYC, Intel Xeon).", "def2-TZVPD single points in PySCF, in three functionals in SMD water, 4 runs (51 to 52 atoms): 943 to 1,152 s each on 16 vCPUs (AMD EPYC, Intel Xeon).", "def2-TZVPD single points in PySCF, in three functionals in SMD water, 3 runs (40 atoms): 802 to 1,030 s each on 8 vCPUs (AMD EPYC, Intel Xeon).", "def2-TZVPD single points in PySCF, in three functionals in SMD water (55 atoms): 947 s on 32 vCPUs (AMD EPYC)."]}